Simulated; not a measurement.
{"formula": "Al2SiTe", "space_group": "I-42d", "property": "point defect", "of": {"defect": "Te vacancy"}, "method": {"name": "DD-RSH-CAM supercell at one k-point, with the atoms held where r²SCAN+rVV10 left them after a search in PBEsol, and corrected for its size", "program": "VASP 6.6.1, with our DFT code for the band gap and the permittivities, and pydefect 0.10.1 for the correction", "known_error": "Seven anion vacancies' levels were 0.2 eV from measured ones on average."}, "notes": ["Charges from +2 to 0 were calculated, in a supercell of 48 atoms whose images lie 11.1 Å apart. There, at one mean-value k-point, away from Γ, VASP relaxed seven defect structures with PBEsol, and then, with r²SCAN+rVV10, the best at each charge that the defect held. A relaxation stops, often at its first step in the second functional, once it is predicted to gain under 4 meV more in the first or 8 meV in the second, and that gain is counted. One that runs out of steps may have up to 50 meV left. The size correction (after Kumagai and Oba) uses a static permittivity of 11.5 to 12.1 by axis.", "The remaining notes are on the crystal's structure and ground state.", "The gap in r²SCAN+rVV10 is typically 20 to 30% too narrow, by our tests.", "With spin–orbit coupling a gap in r²SCAN+rVV10 is usually too narrow, so it needn't be nearer the real one than the gap without."], "caution": "Some of these results are doubtful; see the notes after them.", "structure": {"cell": {"a": 5.941, "c": 11.883}, "sites": [["Al", "8d", 0.2047, 0.25, 0.125], ["Si", "4a", 0, 0, 0], ["Te", "4b", 0, 0, 0.5]], "relaxed_in": "r²SCAN+rVV10", "starting_structure": "a calculated one from the Alexandria database"}, "values": {"host_band_gap_eV": 1.65, "stable_charges": null, "transition_levels": [{"charges": "+2/0", "above_valence_band_eV": 0.73, "below_conduction_band_eV": 0.92}]}, "ground_state": {"method": "r²SCAN+rVV10", "program": "our DFT code", "energy_above_hull_meV_per_atom": 41, "magnetic_order": "none"}, "notes_on_the_results": {"notes": ["VASP then ran DD-RSH-CAM on three of the defect's structures and on the perfect cell, with the atoms held. Those are the states that were stable in r²SCAN or might become so, and the hybrid hasn't tested any other charge. The valence-band top is the perfect cell's highest level, moved by r²SCAN's step from its k-point to the true top, and the gap of 1.6 eV is DD-RSH-CAM's by our DFT code. These values leave out spin–orbit coupling, which narrows the ground state's gap by 0.12 eV. DD-RSH-CAM's share of exact exchange falls from 100% at short range to 10% at long range, which is the inverse of the crystal's electronic permittivity, and is half way between at 0.4 Å.", "The study in r²SCAN has these doubts. A separate search, for the crystal's doping limits, found this defect lower, with a formation energy at the valence-band top of 6.09 eV at a charge of −2. So which charges are stable isn't settled, nor is any level or energy that this undercuts. With the Fermi level at the conduction-band bottom, Si on Te's site and a distant vacancy of Si together cost 1.4 eV less, so there this vacancy may turn into such a pair. The hybrid ran only on its structures, so a level beside a charge of −2 isn't settled here either.", "As the Fermi level rises through the gap, the defect's charge seems to go from +2 to 0. (+2/0) lies 0.73 eV above the valence-band top and 0.92 eV below the conduction-band bottom. It takes more than one electron at once, but there the charge +1 lies 0.04 eV higher, so near that a negative U isn't shown. No negative state was found to be stable in the gap.", "Counting from the valence-band top, the study from r²SCAN+rVV10's energies, in HSE06's gap of 1.6 eV, has (+2/+1) at 0.59 eV; (+1/0) at 0.60 eV. That puts (+2/+1) 0.99 eV and (+1/0) 0.98 eV below HSE06's conduction-band bottom.", "At a charge of +2, its 4 nearest Al (at first 2.74 Å away) move about 0.4 Å outwards. At a charge of 0, its 4 nearest Al (at first 2.74 Å away) move by up to 0.3 Å outwards and 0.6 Å inwards.", "No run was made at a negative charge, since the search stops where PBEsol shows no level of the defect's own for more electrons, so such a state isn't ruled out."]}, "run_times": {"this_property": ["Our DFT code, r²SCAN DFPT permittivity and Born charges with their ground state (8 atoms, 147 k-points, 8×8×8 k-mesh for the density and further k-points of its own for the field's response): 3.1 min on 4 vCPUs (AMD EPYC 7R32).", "Our DFT code, RPA@r²SCAN dielectric matrix at one q-point with its ground state (8 atoms, 4 k-points, 875 empty bands, 150 eV screening cutoff): 17 s on 16 vCPUs (AMD EPYC).", "Our DFT code, DD-RSH-CAM single point (8 atoms, 75 k-points): 36 s on 16 vCPUs (AMD EPYC).", "Our DFT code, DD-RSH-CAM's screened stand-in single point with band energies (8 atoms, 75 k-points, bands at 3 k-points): 67 s on 16 vCPUs (AMD EPYC).", "Our DFT code, r²SCAN single point, 2 runs (8 atoms): 4 s (75 k-points) and 9 s (200 k-points) on 4 vCPUs.", "Our DFT code, r²SCAN single point with band energies, 3 runs (8 atoms, 75 k-points): from 5 s (bands at 6 k-points) to 8 s (bands at 22 k-points) on 4 vCPUs, summing to 20 s.", "Our DFT code, HSE06 single point with band energies (8 atoms, 75 k-points, bands at 3 k-points): 58 s on 16 vCPUs (AMD EPYC).", "Our DFT code, r²SCAN single point with band energies (8 atoms, 5×5×5 k-mesh, bands at 4 k-points): 7 s on 4 vCPUs (AMD EPYC).", "Our DFT code, r²SCAN DFPT Γ-point phonons, permittivity and Born charges with their ground state (8 atoms, 147 k-points, 8×8×8 k-mesh for the density and further k-points of its own for the field's response): 28 s on 16 vCPUs (AMD EPYC).", "pydefect, finite-size charge corrections, 8 runs: 2 to 3 s each on 4 vCPUs, summing to 21 s.", "Its runs, timed or not, include those on the perfect crystal, and the semilocal search for the defect's structures."]}}